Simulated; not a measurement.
{"material": "amorphous SiO₂/largely crystalline HfO₂ with an oxide layer of 75% U and 25% Be", "family": "dipole layers between amorphous silica and largely crystalline hafnia", "design": {"dopant": "Be", "codopant": "U", "share": 75}, "added_cations_1e14_per_cm2": {"Be": 1.81, "U": 5.44}, "method": "Learned potentials made this structure. NEP89 quenched the two films, and PET-MAD relaxed them, and then, with every mass set to 25 u, melted the middle of the stack at 5000 K, held it at 3200 K for 4.5 ps, cooled it to 1400 K in 9 ps and then to 100 K, and relaxed it. r²SCAN at 500 eV (PAW, Γ point, dipole correction) then relaxed it for up to 12 steps, towards 0.12 eV/Å. Atoms tagged 0 stayed where the potentials put them, and those tagged 2 moved as one body. The undoped stacks' and crystalline oxides' values were calculated beforehand in the DFT code, with the same PAW files. A threshold shift is the vacuum step of a blank, which is the same stack with a layer of HfO₂, less this stack's.", "check_against_measurements": "This method missed its check: for six elements, differences between mean shifts were 0.32 V off, where 0.25 was allowed and predicting no change gives 0.44. That supports a large change's direction, and not its size. The other quantities are unchecked. No measured shift was compared for Be. No measured shift was compared for U.", "limits": "There is no silicon channel, gate metal or fixed charge, and the layer was put at the interface by hand. The potentials have no explicit long-range electrostatics. PET-MAD's energies favour large dipoles more than r²SCAN's do, so it probably exaggerates differences between layers. The slab's free faces can set its gap. The melt's height is fixed by an assumed volume for each oxide, which the added thickness mostly repeats.", "note": "This is one small glass. Its step scatters from glass to glass by 0.6 to 1.2 V, depending on the layer, so only the mean of many is a prediction. A state's shares are as the DFT code divides it among the atoms, and another division would give other shares.", "zero_of_the_shifts": "The blank only adds HfO₂ to HfO₂, which should shift nothing, yet its vacuum step lies 0.26 ± 0.05 V from that of the stack with no layer, for an unknown cause. So the zero of these shifts is unsure by about that much, and those from the blank were mostly more negative than the measured ones. This layer's mean shift is negative from the blank and positive from the stack with no layer, so the calculation doesn't show which way it moves a threshold.", "threshold_shift_of_all_cells_V": {"mean": -0.044, "standard_error": 0.062, "cells": 123, "mean_from_the_stack_with_no_layer": 0.228}, "r2SCAN": {"vacuum_step_hafnia_less_silica_eV": -0.987, "slab_gap_eV": 1.232, "highest_filled_state_shares": {"O": 0.95, "Si": 0.0, "Hf": 0.05, "Be": 0.0, "U": 0.0}, "lowest_empty_state_shares": {"O": 0.11, "Si": 0.01, "Hf": 0.0, "Be": 0.0, "U": 0.89}, "threshold_shift_V": -0.383, "largest_force_left_eV_per_angstrom": 0.079, "dopants": {"Be": {"effective_coordination_number": 3.18, "oxygen_bond_angstrom": 1.583, "share_of_its_oxygens_on_Si": 1.0, "share_of_its_oxygens_on_Hf": 0.33}, "U": {"effective_coordination_number": 4.36, "oxygen_bond_angstrom": 1.991, "share_of_its_oxygens_on_Si": 0.31, "share_of_its_oxygens_on_Hf": 0.38}}, "Si_O_Si_bridges": 39, "oxygens_on_one_Si": 18, "O_O_bonds": 0}, "structure_from_the_learned_potentials": {"cell_angstrom": [10.5, 10.5, 30.0], "elements": "O O Si O O O O Si Si O O Si O O O Si O O Si Si Si O O Si O O O Si O O Si Si O O O O O Si Si O O O Si Si O O Si O O Si O O O O O O O O O Si O Si Si O O O O Si Si O O Si Hf O O O Hf Hf O O O Hf O Hf O Hf Hf O O Hf Hf O O O O Hf O O O O Hf Hf O Hf Hf O O O O O O O O O Hf Hf Hf Hf O O O O O Hf O O Hf O O O O Hf O O O Hf Hf O O O Hf O O O Be O O O O O U U O U Be U O O O O O O O U U O O O O O O O", "tags": "1000101110101100011011011111001100111011010100010001010111100101000010001122121211112122222221222112121221121122111212221221111111121222112212211111111111111111111111111111", "positions_angstrom": [[4.736, 3.921, 15.391], [0.514, 7.755, 8.114], [7.578, 5.099, 6.153], [5.448, 2.96, 7.507], [8.608, 9.578, 12.828], [6.96, 9.418, 5.936], [8.589, 8.519, 10.458], [7.492, 2.99, 11.059], [2.993, 0.328, 9.691], [1.35, 4.02, 5.568], [7.551, 10.435, 15.076], [0.034, 3.964, 6.553], [1.841, 1.116, 10.524], [9.608, 1.263, 14.068], [3.249, 5.728, 5.799], [6.077, 6.374, 8.406], [7.47, 6.648, 5.579], [9.645, 6.209, 9.639], [1.675, 1.169, 12.132], [3.808, 7.034, 6.563], [4.741, 3.784, 11.547], [1.29, 2.449, 16.884], [5.039, 7.69, 5.734], [0.89, 3.753, 16.023], [0.086, 7.246, 11.733], [8.665, 2.643, 12.04], [7.652, 0.325, 10.704], [6.715, 5.778, 11.256], [6.71, 7.757, 7.84], [0.316, 5.029, 7.744], [7.874, 0.925, 9.241], [6.22, 0.589, 15.718], [4.504, 6.445, 7.937], [2.979, 3.756, 7.64], [4.783, 1.916, 19.212], [3.854, 10.078, 10.895], [7.503, 4.544, 10.668], [4.164, 3.02, 8.464], [9.171, 7.081, 10.903], [6.502, 4.368, 17.513], [4.05, 3.232, 5.316], [1.759, 6.198, 9.847], [5.555, 2.891, 5.901], [8.901, 10.371, 14.241], [9.461, 0.794, 8.747], [3.743, 1.508, 8.872], [9.966, 0.881, 7.217], [3.562, 3.515, 12.622], [0.534, 10.145, 6.905], [2.902, 4.169, 6.048], [2.411, 9.718, 8.644], [6.12, 6.566, 9.986], [6.595, 4.036, 5.388], [7.605, 2.468, 9.514], [0.008, 2.388, 6.94], [7.966, 6.603, 11.915], [5.393, 5.255, 12.053], [5.708, 10.069, 16.847], [2.512, 7.622, 12.104], [0.559, 6.25, 8.755], [9.084, 4.483, 5.987], [7.733, 9.445, 11.489], [1.488, 8.949, 7.558], [4.368, 3.801, 9.926], [8.576, 0.774, 6.407], [6.12, 1.372, 5.725], [6.996, 5.216, 7.688], [7.029, 0.372, 6.662], [1.589, 6.429, 11.464], [2.605, 8.134, 6.672], [6.599, 0.377, 8.286], [6.583, 7.89, 6.215], [7.026, 5.316, 19.292], [2.939, 9.079, 21.011], [6.534, 5.484, 24.676], [1.614, 0.236, 22.87], [4.059, 3.664, 20.478], [2.726, 8.983, 23.152], [0.999, 8.653, 16.982], [9.391, 3.734, 22.672], [0.272, 5.45, 20.601], [8.342, 3.167, 17.068], [8.148, 7.092, 18.999], [1.644, 5.35, 18.948], [4.091, 1.986, 24.64], [4.13, 7.398, 20.532], [0.139, 0.233, 24.257], [4.144, 0.237, 22.676], [9.34, 1.986, 24.631], [2.728, 1.986, 23.161], [7.975, 5.483, 23.148], [9.338, 5.489, 24.627], [6.535, 8.979, 24.677], [5.711, 6.776, 19.684], [1.282, 1.984, 24.684], [5.39, 0.23, 24.261], [4.142, 3.733, 22.677], [3.107, 5.491, 20.907], [3.652, 6.456, 15.94], [6.861, 3.731, 22.869], [4.848, 3.02, 17.457], [5.389, 7.231, 24.254], [0.978, 3.501, 19.322], [5.389, 3.732, 24.262], [7.977, 1.983, 23.154], [8.226, 5.431, 21.051], [2.409, 0.273, 18.968], [1.612, 3.734, 22.871], [9.948, 9.255, 14.868], [3.753, 1.791, 16.416], [9.389, 7.233, 22.665], [6.862, 0.232, 22.867], [5.033, 9.237, 19.676], [3.527, 4.252, 18.542], [3.735, 2.363, 14.556], [0.137, 3.734, 24.26], [0.744, 1.618, 18.564], [2.725, 5.486, 23.154], [1.281, 5.486, 24.678], [9.393, 0.238, 22.669], [7.48, 10.317, 19.074], [4.14, 7.231, 22.67], [6.534, 1.98, 24.68], [3.964, 0.374, 20.283], [0.03, 1.684, 20.542], [8.582, 8.786, 17.081], [8.966, 0.33, 20.508], [8.124, 2.064, 21.047], [6.824, 5.747, 14.589], [1.099, 5.132, 16.963], [3.031, 2.007, 21.103], [0.136, 7.233, 24.252], [0.468, 8.486, 20.824], [1.608, 7.234, 22.86], [4.092, 8.982, 24.627], [7.975, 8.982, 23.146], [9.73, 3.622, 20.564], [8.352, 8.926, 21.082], [6.859, 7.233, 22.859], [1.283, 8.98, 24.677], [9.444, 7.098, 20.551], [9.341, 8.984, 24.622], [4.09, 5.486, 24.632], [0.233, 7.052, 18.742], [9.79, 2.245, 12.926], [6.632, 2.007, 16.479], [5.898, 4.119, 20.358], [2.78, 7.251, 19.007], [6.09, 7.379, 17.066], [5.089, 8.13, 14.044], [6.747, 8.773, 18.216], [4.387, 9.386, 12.829], [0.887, 10.22, 12.445], [10.019, 7.444, 16.608], [1.838, 3.828, 12.998], [1.409, 8.858, 19.169], [2.808, 9.269, 14.118], [8.811, 6.181, 16.252], [5.976, 2.712, 11.692], [0.828, 7.047, 14.599], [9.765, 3.673, 15.786], [8.733, 4.141, 18.837], [1.876, 3.613, 14.671], [5.265, 6.065, 15.342], [0.955, 8.554, 13.52], [5.212, 0.82, 14.425], [0.852, 2.495, 12.533], [9.316, 1.763, 17.974], [6.199, 9.063, 11.854], [10.368, 10.153, 18.998], [3.014, 1.047, 13.029], [1.497, 5.109, 12.278]]}, "structure_after_r2SCAN": {"cell_angstrom": [10.5, 10.5, 30.0], "elements": "O O Si O O O O Si Si O O Si O O O Si O O Si Si Si O O Si O O O Si O O Si Si O O O O O Si Si O O O Si Si O O Si O O Si O O O O O O O O O Si O Si Si O O O O Si Si O O Si Hf O O O Hf Hf O O O Hf O Hf O Hf Hf O O Hf Hf O O O O Hf O O O O Hf Hf O Hf Hf O O O O O O O O O Hf Hf Hf Hf O O O O O Hf O O Hf O O O O Hf O O O Hf Hf O O O Hf O O O Be O O O O O U U O U Be U O O O O O O O U U O O O O O O O", "tags": "1000101110101100011011011111001100111011010100010001010111100101000010001122121211112122222221222112121221121122111212221221111111121222112212211111111111111111111111111111", "positions_angstrom": [[4.938, 3.612, 15.181], [0.514, 7.755, 8.114], [7.578, 5.099, 6.153], [5.448, 2.96, 7.507], [8.764, 9.433, 12.714], [6.96, 9.418, 5.936], [8.62, 8.463, 10.367], [7.554, 2.945, 11.081], [3.03, 0.298, 9.677], [1.35, 4.02, 5.568], [7.535, 9.956, 14.899], [0.034, 3.964, 6.553], [1.857, 1.038, 10.521], [9.425, 1.162, 14.123], [3.249, 5.728, 5.799], [6.077, 6.374, 8.406], [7.47, 6.648, 5.579], [9.655, 6.16, 9.629], [1.677, 1.017, 12.119], [3.808, 7.034, 6.563], [4.794, 3.712, 11.496], [1.558, 2.19, 16.564], [5.039, 7.69, 5.734], [1.082, 3.54, 15.822], [0.12, 7.154, 11.704], [8.729, 2.568, 12.043], [7.695, 0.291, 10.695], [6.739, 5.74, 11.273], [6.71, 7.757, 7.84], [0.316, 5.029, 7.744], [7.88, 0.917, 9.236], [6.262, 0.194, 15.563], [4.504, 6.445, 7.937], [2.979, 3.756, 7.64], [5.024, 1.534, 18.978], [3.912, 9.979, 10.814], [7.579, 4.514, 10.751], [4.164, 3.02, 8.464], [9.187, 7.042, 10.882], [6.728, 4.036, 17.172], [4.05, 3.232, 5.316], [1.792, 6.185, 9.8], [5.555, 2.891, 5.901], [8.927, 10.17, 14.17], [9.461, 0.794, 8.747], [3.743, 1.508, 8.872], [9.966, 0.881, 7.217], [3.586, 3.33, 12.483], [0.534, 10.145, 6.905], [2.902, 4.169, 6.048], [2.411, 9.718, 8.644], [6.134, 6.503, 9.992], [6.595, 4.036, 5.388], [7.626, 2.46, 9.525], [0.008, 2.388, 6.94], [7.969, 6.62, 11.902], [5.406, 5.184, 12.054], [5.78, 9.7, 16.733], [2.537, 7.516, 12.091], [0.559, 6.25, 8.755], [9.084, 4.483, 5.987], [7.797, 9.385, 11.427], [1.488, 8.949, 7.558], [4.437, 3.806, 9.891], [8.576, 0.774, 6.407], [6.12, 1.372, 5.725], [6.996, 5.216, 7.688], [7.029, 0.372, 6.662], [1.617, 6.329, 11.415], [2.605, 8.134, 6.672], [6.599, 0.377, 8.286], [6.583, 7.89, 6.215], [7.278, 4.931, 18.949], [3.103, 8.669, 20.673], [6.717, 5.061, 24.365], [1.798, -0.187, 22.559], [4.294, 3.254, 20.214], [2.909, 8.56, 22.841], [1.11, 8.165, 16.746], [9.575, 3.311, 22.36], [0.484, 5.026, 20.384], [8.565, 2.765, 16.698], [8.495, 6.66, 18.618], [1.898, 4.967, 18.798], [4.275, 1.563, 24.329], [4.4, 7.021, 20.236], [0.322, -0.191, 23.946], [4.328, -0.187, 22.365], [9.523, 1.562, 24.32], [2.912, 1.562, 22.85], [8.159, 5.06, 22.837], [9.522, 5.065, 24.316], [6.718, 8.556, 24.365], [6.002, 6.432, 19.377], [1.466, 1.561, 24.373], [5.573, -0.193, 23.95], [4.325, 3.31, 22.366], [3.31, 5.086, 20.597], [3.856, 6.092, 15.794], [7.044, 3.308, 22.558], [5.11, 2.692, 17.247], [5.572, 6.808, 23.943], [1.166, 3.123, 19.004], [5.573, 3.309, 23.951], [8.161, 1.56, 22.843], [8.424, 5.032, 20.721], [2.654, -0.115, 18.639], [1.795, 3.311, 22.56], [10.08, 9.168, 14.809], [4.002, 1.448, 16.239], [9.572, 6.809, 22.354], [7.045, -0.191, 22.556], [5.325, 8.852, 19.547], [3.727, 3.857, 18.29], [3.793, 2.156, 14.449], [0.32, 3.31, 23.948], [0.98, 1.254, 18.202], [2.909, 5.062, 22.843], [1.464, 5.063, 24.367], [9.576, -0.186, 22.358], [7.742, 10.013, 18.759], [4.323, 6.808, 22.359], [6.718, 1.557, 24.369], [4.188, 0.004, 20.006], [0.248, 1.274, 20.167], [8.673, 8.387, 16.804], [9.228, -0.127, 20.216], [8.357, 1.604, 20.73], [7.006, 5.487, 14.344], [1.233, 4.888, 16.788], [3.212, 1.597, 20.791], [0.32, 6.81, 23.94], [0.553, 8.289, 20.544], [1.792, 6.811, 22.548], [4.275, 8.558, 24.315], [8.159, 8.559, 22.835], [9.924, 3.196, 20.26], [8.463, 8.472, 20.733], [7.043, 6.81, 22.548], [1.467, 8.557, 24.365], [9.666, 6.697, 20.289], [9.524, 8.561, 24.311], [4.273, 5.063, 24.321], [0.528, 6.671, 18.612], [9.791, 2.142, 12.998], [6.794, 1.615, 16.229], [6.115, 3.739, 19.982], [3.055, 6.905, 18.724], [6.28, 7.024, 16.825], [5.064, 7.828, 13.781], [6.964, 8.416, 18.02], [4.424, 9.278, 12.768], [0.888, 10.098, 12.446], [10.117, 6.943, 16.532], [1.965, 3.699, 12.878], [1.641, 8.5, 18.912], [2.834, 9.1, 14.111], [8.917, 5.707, 16.101], [6.028, 2.654, 11.68], [0.74, 6.787, 14.433], [9.996, 3.422, 15.481], [8.924, 3.668, 18.515], [2.099, 3.513, 14.512], [5.461, 5.785, 15.137], [0.999, 8.401, 13.513], [5.26, 0.418, 14.239], [0.868, 2.322, 12.598], [9.613, 1.371, 17.483], [6.27, 9.028, 11.847], [10.606, 9.785, 18.608], [3.068, 0.848, 12.945], [1.556, 4.969, 12.159]]}, "run_times": ["melt and quench of 2 cells with the learned potential PET-MAD, 64 runs (172 atoms): 2,895 to 4,950 s each on 4 vCPUs (AMD EPYC, Intel Xeon).", "r²SCAN relaxation, 128 runs (172 atoms): 465 to 4,455 s each on 16 vCPUs (AMD EPYC, Intel Xeon).", "HSE06 single point, 4 runs (172 atoms): 569 to 924 s each on 16 vCPUs (AMD EPYC)."]}